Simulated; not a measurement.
{"series": "Capture at the (+2/+1) level of Mg on a cation's site, in several hosts", "what_changes": "the host", "about": "These values are gathered from the members' own records, and the series may have further members that aren't given here. A pair of members is compared in the methods that have both. The methods disagree on it if two put it in opposite orders, each by more than any stated margin, and it's otherwise too close to tell if one is within that margin. Signs are counted likewise. A percentage is null where the mean size is within the margin. Agreement between methods doesn't show that they're right.", "quantities": [{"quantity": "the level above the valence band, in eV", "methods_and_checks": ["DFT, in supercells of 120 to 224 sites, with the screened hybrid HSE06, r²SCAN with 1/ε∞ of exact exchange (DD-r²SCAN), the middle-range hybrid HISS and plain r²SCAN. Each has its own band edges and its own curves, along the line between the two charges' minima. A small v is a vacancy. HSE06's levels passed their lab check, missing 55 measured ones, mostly in Si, Ge and GaN, by 0.13 eV on average (10% of the gap), while HISS's and r²SCAN's failed it. HSE06's differences within a host missed by 0.14 eV, nearly their own mean size, its only three in oxides were about 0.4 eV too shallow, and no gate oxide or silicon nitride was checked."], "members": [{"member": "Mg_Ti in anatase TiO₂", "note": "Its own record has further notes. It's outside the gap in r²SCAN. The search for starts, in HSE06 or r²SCAN, met a state well under its own lowest Mg_Ti(+2), at this charge or another, in which the host had rearranged further or another defect had formed. That state wasn't taken as a start. The search for starts, in HSE06 or r²SCAN, met a state well under its own lowest Mg_Ti(+1), at this charge or another, in which the host had rearranged further or another defect had formed. That state wasn't taken as a start.", "HSE06": 0.59, "DD-r²SCAN": 0.79, "HISS": 1.13, "r²SCAN": -0.05}, {"member": "Mg_Zr in monoclinic ZrO₂", "note": "Its own record has further notes. The search for starts, in HSE06 or r²SCAN, met a state well under its own lowest Mg_Zr(+2), at this charge or another, in which the host had rearranged further or another defect had formed. That state wasn't taken as a start. The search for starts, in HSE06 or r²SCAN, met a state well under its own lowest Mg_Zr(+1), at this charge or another, in which the host had rearranged further or another defect had formed. That state wasn't taken as a start.", "HSE06": 0.27, "DD-r²SCAN": 0.66, "HISS": 0.76}, {"member": "Mg_Al in rhombohedral LaAlO₃", "note": "Its own record has further notes.", "HSE06": 0.14, "HISS": 0.45}, {"member": "Mg_Hf in monoclinic HfO₂", "note": "Its own record has further notes. The search for starts, in HSE06 or r²SCAN, met a state well under its own lowest Mg_Hf(+2), at this charge or another, in which the host had rearranged further or another defect had formed. That state wasn't taken as a start. The search for starts, in HSE06 or r²SCAN, met a state well under its own lowest Mg_Hf(+1), at this charge or another, in which the host had rearranged further or another defect had formed. That state wasn't taken as a start.", "HSE06": 0.16, "DD-r²SCAN": 0.63, "HISS": 0.65}]}, {"quantity": "the mean of the two charges' relaxation energies, in eV", "methods_and_checks": ["DFT, in supercells of 120 to 224 sites, with the screened hybrid HSE06, r²SCAN with 1/ε∞ of exact exchange (DD-r²SCAN), the middle-range hybrid HISS and plain r²SCAN. Each has its own band edges and its own curves, along the line between the two charges' minima. A small v is a vacancy. These missed their lab check: 20 in HSE06, mostly in GaN, were too large by 0.17 eV on average (53% of their mean), as an offset and not a factor, though changes within a host were good to 28%."], "members": [{"member": "Mg_Ti in anatase TiO₂", "note": "Its own record has further notes. DD-r²SCAN's, HISS's and r²SCAN's rest on an extended curve.", "HSE06": 1.13, "DD-r²SCAN": 1.36, "HISS": 1.57}, {"member": "Mg_Zr in monoclinic ZrO₂", "note": "Its own record has further notes. HSE06's and DD-r²SCAN's rest on an extended curve.", "HSE06": 1.13, "DD-r²SCAN": 1.26, "HISS": 1.27}, {"member": "Mg_Al in rhombohedral LaAlO₃", "note": "Its own record has further notes. HSE06's, DD-r²SCAN's and HISS's rest on an extended curve.", "HSE06": 1.1, "DD-r²SCAN": 1.16, "HISS": 1.35}, {"member": "Mg_Hf in monoclinic HfO₂", "note": "Its own record has further notes. HSE06's, DD-r²SCAN's and HISS's rest on an extended curve.", "HSE06": 1.09, "DD-r²SCAN": 1.27, "HISS": 1.38}]}, {"quantity": "the classical barrier to capturing an electron, in eV, where the level is in the gap and the curves give one under 2.5", "methods_and_checks": ["DFT, in supercells of 120 to 224 sites, with the screened hybrid HSE06, r²SCAN with 1/ε∞ of exact exchange (DD-r²SCAN), the middle-range hybrid HISS and plain r²SCAN. Each has its own band edges and its own curves, along the line between the two charges' minima. A small v is a vacancy. These missed their lab check: half of 16 in HSE06 were 0.12 to 2.3 eV where the measured activation energy is under 0.09, so a high one doesn't show that the real capture is slow."], "members": [{"member": "Mg_Ti in anatase TiO₂", "note": "Its own record has further notes. HSE06's and DD-r²SCAN's rest on an extended curve."}, {"member": "Mg_Zr in monoclinic ZrO₂", "note": "Its own record has further notes. HSE06's is over 2.5."}, {"member": "Mg_Al in rhombohedral LaAlO₃", "note": "Its own record has further notes. HSE06's is over 2.5. HISS's rests on an extended curve."}, {"member": "Mg_Hf in monoclinic HfO₂", "note": "Its own record has further notes. HSE06's is over 2.5."}]}, {"quantity": "the classical barrier to capturing a hole, in eV, where the level is in the gap and the curves give one under 2.5", "methods_and_checks": ["DFT, in supercells of 120 to 224 sites, with the screened hybrid HSE06, r²SCAN with 1/ε∞ of exact exchange (DD-r²SCAN), the middle-range hybrid HISS and plain r²SCAN. Each has its own band edges and its own curves, along the line between the two charges' minima. A small v is a vacancy. These missed their lab check: half of 16 in HSE06 were 0.12 to 2.3 eV where the measured activation energy is under 0.09, so a high one doesn't show that the real capture is slow."], "members": [{"member": "Mg_Ti in anatase TiO₂", "note": "Its own record has further notes. HSE06's, DD-r²SCAN's and HISS's rest on an extended curve.", "HSE06": 0.09, "DD-r²SCAN": 0.05, "HISS": 0.03}, {"member": "Mg_Zr in monoclinic ZrO₂", "note": "Its own record has further notes. HSE06's, DD-r²SCAN's and HISS's rest on an extended curve.", "DD-r²SCAN": 0.06, "HISS": 0.07}, {"member": "Mg_Al in rhombohedral LaAlO₃", "note": "Its own record has further notes. HSE06's and DD-r²SCAN's rest on an extended curve.", "DD-r²SCAN": 0.05}, {"member": "Mg_Hf in monoclinic HfO₂", "note": "Its own record has further notes. HSE06's and DD-r²SCAN's rest on an extended curve.", "DD-r²SCAN": 0.07, "HISS": 0.09}]}]}